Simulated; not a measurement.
{"formula": "Cd4ZnTe5", "space_group": "R3m", "property": "surface energy and band edges", "of": {"face": "(1 0 -1 1)", "terminations": ["Cd, with Te at 0.20 Å, Cd at 0.77 Å, Te at 0.97 Å, Cd at 1.58 Å, Te at 1.77 Å and Cd at 2.35 Å beneath it as cut", "Te, with Zn at 0.19 Å beneath it as cut"]}, "method": {"name": "r²SCAN+rVV10 on a slab", "program": "dft"}, "notes": ["The cut breaks 7.1 Cd–Te (2.80 to 2.81 Å) and 1.2 Zn–Te (2.73 Å) bonds per nm², for the two new faces together.", "The slab's two sides differ, so its energy and stress are their means, and any pair of numbers is in the order of the terminations.", "The slab is bare and stoichiometric. A learned potential (PET-OMat) chose its cut.", "The values leave out spin–orbit coupling.", "The remaining notes are on the crystal's structure and ground state.", "Without spin–orbit coupling, a narrow gap in r²SCAN+rVV10 of a compound of Sb, Te, Hg or Tl can be too wide as well as too narrow.", "With spin–orbit coupling a gap in r²SCAN+rVV10 is usually too narrow, so it needn't be nearer the real one than the gap without."], "caution": "Some of these results are doubtful; see the notes after them.", "values": {"mean_surface_energy_J_per_m2": null, "ionisation_energy_eV": null, "electron_affinity_eV": null}, "structure": {"cell": {"a": 4.543, "c": 55.94}, "sites": [["Cd", "3a", 0, 0, 0], ["Cd", "3a", 0, 0, 0.1969], ["Cd", "3a", 0, 0, 0.4015], ["Cd", "3a", 0, 0, 0.5985], ["Zn", "3a", 0, 0, 0.7997], ["Te", "3a", 0, 0, 0.1465], ["Te", "3a", 0, 0, 0.3512], ["Te", "3a", 0, 0, 0.5482], ["Te", "3a", 0, 0, 0.7526], ["Te", "3a", 0, 0, 0.9497]], "relaxed_in": "r²SCAN+rVV10", "starting_structure": "a calculated one from the Alexandria database", "slab": {"atoms": 50, "thickness_A": 19.6, "surface_cell": {"a": 4.54, "b": 18.83, "gamma": 96.9}}}, "ground_state": {"method": "r²SCAN+rVV10", "program": "dft", "energy_above_hull_meV_per_atom": 14, "magnetic_order": "none"}, "notes_on_the_results": {"notes": ["As cut, the slab has an electric field inside, from a polar cut or from charge that passes between its sides, and it wasn't relaxed. Another termination of this face needn't have one. Such a field tilts a slab's levels, and makes its energy depend on its thickness. So its figures are unreliable, and none is given as a value."], "on_the_method": {"known_error": "None applies, since it gives no value."}}, "run_times": {"this_property": ["The learned potential PET-OMat, first guess at the structure, which DFT may not use (10 atoms): 15 s on 4 vCPUs (Intel Xeon).", "The learned potential PET-OMat, screening and relaxations of candidate slabs, 4 runs (at most 128 atoms): from 60 s (1 face) to 4.9 min (14 faces) on 16 vCPUs, summing to 8.6 min.", "r²SCAN+rVV10 relaxation in a fixed cell, 3 runs (cell with vacuum): from 50 s (50 atoms, 3 k-points, 4 steps) to 3.0 min (80 atoms, 3 k-points, 5 steps) on 16 vCPUs, summing to 6.3 min.", "r²SCAN+rVV10 relaxation in a fixed cell (50 atoms, 4 k-points, cell with vacuum, 4 steps): 5 s on one H100 GPU.", "r²SCAN+rVV10 single point, 2 runs (cell with vacuum): 4 s (50 atoms, 6 k-points) and 12 s (80 atoms, 21 k-points) on one H100 GPU.", "r²SCAN+rVV10 single point, 6 runs: from 16 s (10 atoms, 66 k-points) to 4.4 min (10 atoms, 609 k-points) on 4 vCPUs, summing to 8.9 min.", "r²SCAN+rVV10 single point, 13 runs: from 22 s (50 atoms, 2 k-points, cell with vacuum) to 4.7 min (80 atoms, 21 k-points, cell with vacuum) on 16 vCPUs (AMD EPYC), summing to 27 min.", "r²SCAN+rVV10 single point with band energies, 2 runs (80 atoms, cell with vacuum): 4.9 min (6 k-points, bands at 11 k-points) and 5.3 min (5 k-points, bands at 13 k-points) on 16 vCPUs (AMD EPYC).", "r²SCAN+rVV10 single point with band energies, 2 runs (10 atoms, bands at 1 k-point): 5 s (25 k-points) and 13 s (49 k-points) on 4 vCPUs.", "HSE06 single point (10 atoms, 49 k-points): 13 s on 16 vCPUs (AMD EPYC).", "HSE06 single point (50 atoms, 2 k-points, cell with vacuum): 51 min on 16 vCPUs (AMD EPYC).", "HSE06 single point (50 atoms, 3 k-points, cell with vacuum): 38 min on 32 vCPUs (AMD EPYC).", "Together these used 48 vCPU-hours and 21 s of an H100.", "These runs were for 6 cuts of its faces together."]}}